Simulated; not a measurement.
{"formula": "TlCd(NO2)3", "space_group": "R3", "property": "Pockels effect", "method": {"name": "r²SCAN perturbation theory for χ⁽²⁾, the Raman tensors, the Born charges and the vibrations at Γ, in a clamped cell at 0 K and at low optical frequency", "program": "The DFT code, with our own scripts for combining those by Veithen, Gonze and Ghosez's formula", "known_error": "In our tests on ten bulk crystals with gaps over 1.5 eV in r²SCAN, a main entry was typically 16% from the measured one and 0.6 to 1.3 times it, but three or four times off against films of AlN and GaN, and other entries were rougher."}, "notes": ["r is in Voigt's notation, with x along a and z along c. Symmetry gives the entries that aren't listed, and all change sign in the inverted crystal.", "Each largest value is over all polarisations of the light and directions of the field. The field's sense, which isn't given, is the one that makes r positive, and its parts' signs follow that.", "A field E changes the refractive index n by −n³rE/2.", "The tests that give the known error had no compound of Tl.", "The values leave out spin–orbit coupling.", "The remaining notes are on the crystal's structure and ground state.", "The gap of an oxide of Zn, Cd, In or tetravalent Sn in r²SCAN is often half the real one.", "With spin–orbit coupling a gap in r²SCAN is usually too narrow, so it needn't be nearer the real one than the gap without."], "caution": "The crystal's structure or ground state is in some doubt; see the notes after the results.", "values": {"largest_r_pm_per_V": 5.21, "largest_n3r_pm_per_V": 31.1, "largest_n3r_over_the_permittivity_along_the_field_pm_per_V": 2.89, "of_the_largest_r": {"light_polarised": "at θ = 59° from z and φ = 18° from x", "field": "at θ = 61° from z and φ = −21° from x", "electrons_part_pm_per_V": 1.69, "ions_part_pm_per_V": 3.52, "clamped_permittivity_along_the_field": 10.7, "vibrations_that_give_most": [{"frequency_cm-1": 43, "part_pm_per_V": 2.06, "kinetic_energy": "54% on Tl, 25% on Cd and 15% on O"}, {"frequency_cm-1": 116, "part_pm_per_V": 1.25, "kinetic_energy": "74% on O and 17% on Cd"}]}, "r_pm_per_V": {"r33": 3.44, "r11": 3.16, "r13": 2.15, "r51": 1.88, "r41": 1.57, "r22": -0.87}, "electrons_parts_pm_per_V": {"r33": 3.05, "r11": 0.54, "r13": 1.01, "r51": 1.0, "r41": 0.0, "r22": -0.06}, "ions_parts_pm_per_V": {"r33": 0.4, "r11": 2.61, "r13": 1.14, "r51": 0.88, "r41": 1.57, "r22": -0.81}, "refractive_indices_for_light_polarised": {"across c": 1.812, "along c": 1.817}}, "structure": {"cell": {"a": 7.615, "c": 9.151}, "sites": [["Tl", "3a", 0, 0, 0], ["Cd", "3a", 0, 0, 0.4758], ["N", "9b", 0.1699, 0.7814, 0.32], ["O", "9b", 0.0013, 0.7671, 0.2945], ["O", "9b", 0.1119, 0.3764, 0.4265]], "relaxed_in": "r²SCAN", "starting_structure": "a calculated one from the Materials Project"}, "ground_state": {"method": "r²SCAN", "program": "dft", "energy_above_hull_meV_per_atom": 106, "magnetic_order": "none"}, "notes_on_the_results": {"notes": ["The electrons' response keeps r²SCAN's own gap, which is about 2.5 eV on its k-mesh, though a mesh can miss the band edges. The cell is clamped, as above its acoustic resonances, so the part that a piezoelectric strain adds is left out.", "The product n³r is largest for about the same light and field as r.", "The ratio of n³r to the clamped permittivity along the field is largest for about the same light and field as r.", "The remaining notes are on the crystal's structure and ground state.", "Learned potentials relaxed some other structures of this formula and put them higher, and DFT didn't calculate them, so one may still be lower."]}, "run_times": {"this_property": ["r²SCAN DFPT Raman tensors and χ⁽²⁾ with their ground state (11 atoms, 5×5×5 k-mesh, further k-points of its own for the field's response): 43 s on 16 vCPUs (AMD EPYC).", "r²SCAN DFPT Γ-point phonons, permittivity and Born charges with their ground state (11 atoms, 108 k-points, further k-points of its own for the field's response): 20 s on 16 vCPUs (AMD EPYC).", "Together these used 17 vCPU-minutes."]}}